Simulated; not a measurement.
{"subject": "Diffusion of one Mo adatom on one layer of pseudomorphic Cu on Ru(0001)", "series": ["Adatoms on one layer of pseudomorphic Cu on Ru(0001), in which the adatom changes", "Mo adatoms on Ru(0001), with a pseudomorphic cap beneath them, in which the cap changes"], "substrate": "The cell has Cu₁₆Ru₄₈ and one adatom, in 10.79 × 10.79 Å at 60°, and is 21.9 Å high. It was cut from the hcp crystal (a = 2.697 Å in r²SCAN+rVV10, and r²SCAN+rVV10's c/a of 1.577), with close-packed rows along x, and its lowest 32 atoms are held. The added element's arrangement is a chosen model, begun on the sites that continue the metal's own stacking, and wasn't compared with others, such as mixed, clustered or misfitted ones. The clean slab was relaxed in each semilocal method, also from one random shake, which found nothing lower by over 0.02 eV. No other reconstruction was tried, whatever the real face does.", "method": {"r²SCAN+rVV10": "Plane-wave PAW in the DFT code, with a cutoff of 450 eV (the middle of a smooth one), 3 × 3 k-points centred on Γ, Gaussian smearing of 0.15 eV extrapolated to zero, and a dipole correction. Spin is collinear, with a free moment. Each site and saddle is converged to 0.03 eV/Å on DFT's own forces, and each saddle's DFT curvature along its path is negative or nearly zero, unless a doubt says otherwise. Forces had an SCF tolerance of 1e-6 eV an atom, which is looser than the default. Each energy had the default, and the program's search for lower electronic states.", "PBEsol": "Converged in the same way at its own lattice constant (-0.2%), with a cutoff of 420 eV. r²SCAN+rVV10's points didn't give its barriers, so it had a search of its own, from those paths.", "RPBE": "Converged in the same way at its own lattice constant (+1.4%), with a cutoff of 420 eV. Its points began at r²SCAN+rVV10's, and it had no search of its own for other sites or paths.", "search": "The learned potential PET-MAD-S v1.6.0 and then PET-OMat-S v1.0.0, corrected to this case's 63 r²SCAN+rVV10 points, proposed the structures. From 6 unlike places it found 3 sites and traced 4 paths between sites, and 1 exchange with one surface atom, of which DFT followed the lowest if it came within about 0.6 eV of the hops. Every energy here is DFT's, but which sites a saddle joins, and the stability of each point in other directions, rest on that corrected potential.", "left_out": "The energies have no zero-point or thermal part, and no spin–orbit coupling. The cell is neutral, and the surface has no defects but those named."}, "known_errors": ["No measurement on a strained, capped, alloyed or partly covered metal was compared. Against 87 measured barriers on flat faces, mostly of metals, r²SCAN+rVV10's median error is 26% (0.08 eV), more often too high than too low, which misses our mark of 20%. Between cases that share an adatom or a substrate and differ by over 0.1 eV, it has the right order in 169 of 186 pairs, with a mean error of 47% of the mean difference. The measurements have errors too, and those of different laboratories sometimes differ severalfold. On the 67 that all three have, the median errors are 25% in r²SCAN+rVV10, 26% in PBEsol and 19% in RPBE.", "Against 26 measured adsorption energies of metal atoms, nearly all on metals, r²SCAN+rVV10's median error is 26% (0.53 eV; always guessing the measured median gives 15%), and it binds too strongly in 21. That misses our mark of 10%.", "A harder search from other starts, begun on another potential, was made for 24 random cases of this sort. It changed none of 31 barriers by over 0.03 eV, and 2 more had a value in only one of the searches. Rearranged structures are only met by chance, and it met one over 0.1 eV below the usual search's lowest in 1 of those cases. In one its lowest site was 1.6 eV (20%) higher.", "In 15 random cases on flat metals, two more layers with a finer k-mesh and more vacuum changed barriers by a mean of 0.01 eV (2% of their mean size) and at most 0.03 eV, and adsorption energies by a mean of 0.04 eV (1% or less of their mean size) and at most 0.14 eV. In 1 case the larger cell gave no barrier. In one more the two cells' lowest sites were unlike structures, 2.8 eV apart.", "In 11 random cases on flat metals, a wider cell changed barriers by a mean of 0.01 eV (3% of their mean size) and at most 0.07 eV, and adsorption energies by a mean of 0.04 eV (1% of their mean size) and at most 0.11 eV. In one more the two cells' lowest sites were unlike structures, 1.1 eV apart."], "meanings": "An adsorption energy is from the clean slab and the free atom, and is negative where the atom binds. A barrier for hopping is the highest saddle on the lowest route that was found from the adatom's lowest site to a copy of it, less that site's energy. A structure counts as rearranged, and not as a site, if an atom of the slab has left its place, or if the adatom lies over 2 Å below where it would touch the slab from above (by covalent radii).", "doubts": ["Some of these results are doubtful; see the notes after them."], "energies_eV": {"barrier for hopping, in the easiest direction": {"r²SCAN+rVV10": 0.714, "PBEsol": 1.29, "RPBE": 0.762}, "adsorption energy": {"r²SCAN+rVV10": -3.163, "PBEsol": -4.22, "RPBE": -2.572}, "energy after an exchange, from the adatom's lowest site": {"r²SCAN+rVV10": -1.601}, "adsorption energy in the rearranged structure": {"r²SCAN+rVV10": -4.764}}, "not_found": ["r²SCAN+rVV10 has no barrier for exchange with a surface atom, as it didn't converge on a saddle at the top of the path.", "PBEsol has no barrier for exchange with a surface atom, as it didn't converge on a saddle at the top of the path."], "agreement_between_methods": ["The barrier for hopping spans 0.576 eV among these 3 methods, or 62% of their mean size.", "The adsorption energy spans 1.648 eV among these 3 methods, or 50% of their mean size.", "They agree on the sign of each energy that more than one of them gives."], "routes_in_r²SCAN+rVV10": {"barrier for hopping, in the easiest direction": "Routes of this height span the whole plane. On the corrected potential one of them has 4 moves, of 1.8, 1.1, 1.1 and 1.8 Å, and advances by (1.4, 2.3) Å."}, "sites_and_saddles_in_r²SCAN+rVV10": {"lowest site": {"nearest_neighbours_A": "1 Ru at 2.20, 3 Cu at 2.34", "height_over_the_clean_slab's_outermost_atom_A": 0.16, "most_displaced_atom_of_the_slab": "Cu, by 0.80 Å", "adatom's_Bader_charge_e": 0.66, "adatom's_Hirshfeld_moment_muB": 0.0, "change_in_the_work_function_eV": 0.13, "atoms_around_the_adatom_A": "Mo 0.00 0.00 0.00; Ru 0.00 0.00 -2.20; Cu 2.03 -1.17 -0.01; Cu -2.03 -1.17 -0.01; Cu 0.00 2.34 -0.01; Cu 0.00 -2.97 -0.10; Cu -2.57 1.49 -0.10; Cu 2.57 1.49 -0.10; Ru -1.34 -2.33 -2.24; Ru 1.34 -2.33 -2.24; Ru -2.69 0.00 -2.24; Ru 2.69 0.00 -2.24; Ru -1.35 2.33 -2.24; Ru 1.35 2.33 -2.24"}, "saddle of the hop": {"energy_over_the_lowest_site_eV": 0.714, "place": "an hcp hollow (above an atom of the second layer)", "nearest_neighbours_A": "2 Cu at 2.41, 1 Cu at 2.42", "height_over_the_clean_slab's_outermost_atom_A": 1.26, "most_displaced_atom_of_the_slab": "Cu, by 0.50 Å", "adatom's_Bader_charge_e": 0.44, "adatom's_Hirshfeld_moment_muB": 3.29, "cell's_moment_muB": 3.18, "change_in_the_work_function_eV": -0.22, "adatom's_rough_share_of_the_motion_along_the_path": 0.7, "atoms_around_the_adatom_A": "Mo 0.00 0.00 0.00; Cu 1.78 -1.02 -1.27; Cu -1.78 -1.02 -1.27; Cu 0.00 2.06 -1.27; Cu 0.00 -2.96 -1.21; Cu 2.58 1.50 -1.21; Cu -2.58 1.50 -1.22; Ru 0.00 0.01 -3.28"}, "end of the exchange": {"energy_over_the_lowest_site_eV": -1.601, "nearest_neighbours_A": "1 Ru at 2.48, 2 Ru at 2.51, 1 Cu at 2.56, 4 Cu at 2.75, 2 Cu at 2.80", "height_over_the_clean_slab's_outermost_atom_A": -0.13, "most_displaced_atom_of_the_slab": "Cu, by 2.47 Å, with its neighbours 2 Cu at 2.35, 1 Mo at 2.56 Å", "place": "in the place of the atom that it pushed out", "adatom's_Bader_charge_e": 0.61, "adatom's_Hirshfeld_moment_muB": 0.0, "change_in_the_work_function_eV": -0.15, "atoms_around_the_adatom_A": "Mo 0.00 0.00 0.00; Ru -1.36 0.79 -1.92; Ru 1.39 0.80 -1.93; Ru 0.00 -1.60 -1.93; Cu -1.50 0.87 1.88; Cu 2.74 0.00 0.16; Cu 1.37 -2.37 0.16; Cu -1.36 -2.38 0.18; Cu 1.38 2.37 0.18; Cu -1.32 2.46 0.16; Cu -2.79 -0.09 0.16; Ru 0.02 3.11 -1.95; Ru -2.69 -1.57 -1.95; Ru 2.71 -1.56 -1.95; Ru 0.01 -0.01 -4.02"}, "other site 1": {"energy_over_the_lowest_site_eV": 0.613, "place": "an fcc hollow (above no atom of the second layer)", "nearest_neighbours_A": "2 Cu at 2.57, 1 Cu at 2.58", "height_over_the_clean_slab's_outermost_atom_A": 2.0, "most_displaced_atom_of_the_slab": "Cu, by 0.07 Å", "adatom's_Bader_charge_e": 0.34, "adatom's_Hirshfeld_moment_muB": 4.19, "cell's_moment_muB": 4.39, "change_in_the_work_function_eV": -0.55, "atoms_around_the_adatom_A": "Mo 0.00 0.00 0.00; Cu 1.41 0.81 -2.00; Cu 0.00 -1.63 -2.00; Cu -1.41 0.81 -2.00; Cu 2.65 -1.53 -1.96; Cu 0.00 3.06 -1.96; Cu -2.66 -1.53 -1.96"}}, "in_the_other_searches": {"PBEsol": {"lowest site": {"nearest_neighbours_A": "1 Ru at 2.21, 3 Cu at 2.33", "size_of_the_adatom's_moment_muB": 0.0}, "saddle of the easiest hop": {"place": "0.4 Å from an fcc hollow (above no atom of the second layer)", "nearest_neighbours_A": "2 Cu at 2.44, 1 Cu at 2.60", "size_of_the_adatom's_moment_muB": 3.5}}}, "clean_surface": {"work_function_eV": {"r²SCAN+rVV10": 4.68, "PBEsol": 4.7, "RPBE": 4.39}, "top_layer's_d_band_centre_from_the_Fermi_level_eV": {"r²SCAN+rVV10": {"Cu": -2.45}}}, "free_atom": {"moment_muB": {"r²SCAN+rVV10": 6.0, "PBEsol": 6.0, "RPBE": 6.0}}, "notes_on_the_results": {"doubts": ["r²SCAN+rVV10 converged on a lower saddle than the one given, which the search's last paths don't include, so it may have missed a lower route.", "PBEsol converged on a lower saddle than the one given, which the search's last paths don't include, so it may have missed a lower route.", "The search met a structure in which the atom has gone beneath the surface, or displaced or reacted with its atoms, and which is 1.60 eV lower in r²SCAN+rVV10 and 1.69 eV lower in PBEsol. So any barriers are those of a metastable adatom, and the barrier to that structure, which isn't given in r²SCAN+rVV10, may be lower.", "In r²SCAN+rVV10 and PBEsol a path between sites that is lower than the hop leads down into a rearranged structure, on the corrected potential. It wasn't counted as a hop, so the atom may well sink or react before it hops, and no rates are given.", "At the lowest site the atom lies at least partly within the top layer, so it is no ordinary adatom, and a hop's barrier includes its climb out."]}, "run_times": ["r²SCAN+rVV10 relaxation of a bulk metal in the DFT code (2 atoms): 12 s on 8 vCPUs (AMD EPYC).", "r²SCAN+rVV10 relaxation of a clean slab (64 atoms): 376 s on 16 vCPUs (AMD EPYC).", "search for sites and paths on the learned potential PET-MAD-S v1.6.0 (65 atoms): 137 s on 8 vCPUs (AMD EPYC).", "r²SCAN+rVV10 single points that steer the search in the DFT code, 5 runs (65 atoms): 38 to 219 s each on 16 vCPUs (AMD EPYC, AMD EPYC 9755).", "search for sites and paths on the learned potential PET-MAD-S v1.6.0, corrected to the DFT points so far, 2 runs (65 atoms): 98 to 412 s each on 8 vCPUs (AMD EPYC, Intel Xeon).", "r²SCAN+rVV10 points that settle a minimum, and its search for lower states, in the DFT code, 4 runs (65 atoms): 683 to 2,560 s each on 16 vCPUs (AMD EPYC, Intel Xeon).", "r²SCAN+rVV10 points that settle a saddle, and its search for lower states, in the DFT code, 6 runs (65 atoms): 772 to 5,384 s each on 16 vCPUs (AMD EPYC, AMD EPYC 9755, Intel Xeon).", "search for sites and paths on the learned potential PET-OMat-S v1.0.0, corrected to the DFT points so far, 7 runs (65 atoms): 151 to 527 s each on 8 vCPUs (AMD EPYC).", "r²SCAN+rVV10 single point of a clean slab, with the search for lower states, in the DFT code (64 atoms): 408 s on 16 vCPUs (AMD EPYC).", "r²SCAN+rVV10 states of a free atom in the DFT code (1 atoms): 25 s on 8 vCPUs (AMD EPYC).", "r²SCAN+rVV10 single points for the adatom's vibrations in the DFT code, 2 runs (65 atoms): 199 to 758 s each on 16 vCPUs (AMD EPYC, AMD EPYC 9755).", "PBEsol relaxation of a bulk metal in the DFT code (2 atoms): 8 s on 8 vCPUs (AMD EPYC).", "PBEsol relaxation of a clean slab, 2 runs (64 atoms): 15 to 190 s each on 16 vCPUs (AMD EPYC).", "PBEsol single point of a clean slab, with the search for lower states, in the DFT code (64 atoms): 226 s on 16 vCPUs (AMD EPYC).", "PBEsol states of a free atom in the DFT code (1 atoms): 10 s on 8 vCPUs (AMD EPYC).", "PBEsol points that settle a minimum, and its search for lower states, in the DFT code, 3 runs (65 atoms): 252 to 531 s each on 16 vCPUs (AMD EPYC, AMD EPYC 9755, Intel Xeon).", "PBEsol points that settle a saddle, and its search for lower states, in the DFT code, 4 runs (65 atoms): 388 to 1,354 s each on 16 vCPUs (AMD EPYC, AMD EPYC 9755, Intel Xeon).", "PBEsol single points that steer the search in the DFT code, 2 runs (65 atoms): 74 to 132 s each on 16 vCPUs (AMD EPYC).", "RPBE relaxation of a bulk metal in the DFT code (2 atoms): 8 s on 8 vCPUs (AMD EPYC).", "RPBE relaxation of a clean slab, 2 runs (64 atoms): 28 to 202 s each on 16 vCPUs (AMD EPYC).", "RPBE single point of a clean slab, with the search for lower states, in the DFT code (64 atoms): 205 s on 16 vCPUs (AMD EPYC).", "RPBE states of a free atom in the DFT code (1 atoms): 9 s on 8 vCPUs (AMD EPYC).", "RPBE points that settle a minimum, and its search for lower states, in the DFT code (65 atoms): 275 s on 16 vCPUs (AMD EPYC).", "RPBE points that settle a saddle, and its search for lower states, in the DFT code, 2 runs (65 atoms): 310 to 636 s each on 16 vCPUs (AMD EPYC, Intel Xeon)."]}